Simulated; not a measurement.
{"formula": "NbReSi", "space_group": "Ima2", "property": "optical response and colour of a metal", "method": {"name": "r²SCAN", "program": "dft", "known_error": "In our tests on 21 metals, its reflectance near 633 nm missed the measured one by 4 percentage points in the median, but by 19 to 28 in copper, TiN and AuAl₂, and in an earlier test by 38 in VN."}, "notes": ["The spectrum is that of independent particles, without local fields or spin–orbit coupling. The free electrons' damping isn't calculated, but taken as 0.1 eV. The transitions between bands are smeared by 0.1 eV, and their lifetimes, which would smooth peaks and dips, are left out.", "A reflectance is a flat surface's at normal incidence, and the colour is that of its mirror reflection in daylight. They and ε are means over polarisations. The film is free-standing and has that mean ε, and the sunlight is AM1.5G. The sphere is far smaller than the wavelength, and a value for a range is a mean over photon energy.", "The lowest plasmon is taken as the first energy at which ε₁ rises through zero with an ε₂ under 2, or under 5 if that zero is sharp. The strongest peak of energy loss can lie far higher. Over 8 eV ε₁ often grazes zero, so the plasmon can be many eV wide, and another zero could have counted. Its energy hasn't been tested against measurement."], "structure": {"cell": {"a": 6.95, "b": 11.57, "c": 6.702}, "sites": [["Nb", "4b", 0.25, 0.0029, 0], ["Nb", "4b", 0.25, 0.2123, 0.3804], ["Nb", "4b", 0.25, 0.6962, 0.8841], ["Re", "4a", 0, 0, 0.338], ["Re", "8c", 0.0333, 0.6265, 0.2153], ["Si", "4b", 0.25, 0.0245, 0.5999], ["Si", "8c", 0.0034, 0.6678, 0.5866]], "relaxed_in": "r²SCAN", "starting_structure": "a calculated one from the Materials Project"}, "values": {"unscreened_plasma_energy_of_free_electrons_eV": 1.76, "least_unscreened_plasma_energy_over_polarisations_eV": 1.56, "polarisation_of_plasmon_and_onset": "along a", "lowest_plasmon_eV": 22.83, "interband_onset_eV": null, "reflectance_percent": {"450 nm": 54, "550 nm": 57, "633 nm": 55, "650 nm": 54}, "permittivity_at_633_nm": {"ε1": 19, "ε2": 29}, "interband_ε2": {"0.5 eV": 62, "0.75 eV": 42, "1 eV": 26, "1.25 eV": 24, "1.5 eV": 26, "2 eV": 30, "3 eV": 25, "5 eV": 12}, "colour_CIELAB": {"L*": 80, "a*": -2, "b*": 2, "C*": 3}, "sunlight_absorbed_by_an_opaque_piece_percent": 45, "daylight_through_a_10_nm_film_percent": 13, "width_of_hyperbolic_range_eV": 0.0, "absorption_of_a_small_sphere_in_water_um2_per_um3": {"400 to 700 nm": 8.0, "700 to 1350 nm": 3.1}, "mean_interband_ε2_from_800_to_2500_nm": 33}, "ground_state": {"method": "r²SCAN", "program": "dft", "energy_above_hull_meV_per_atom": 0, "magnetic_order": "none"}, "notes_on_the_results": {"notes": ["The free electrons' plasma energy is 1.76 eV (1.9 along a, 1.8 along b and 1.6 along c). The plasmon is given for light polarised along a, where the crystal conducts best. That polarisation's ε₁ first rises through zero at 0.13 eV, but with an ε₂ of 175 that is too damped to count as a plasmon. The lowest zero that is sharp, or has little loss, is the plasmon at 22.83 eV.", "Up to 8 eV, the mean ε₂ of the transitions between bands has a local peak of 32 at 2.2 eV. For light polarised along a, the ε₂ of the transitions between bands is already over 1 at 0.3 eV, the lowest energy that is looked at, so no onset is given. A clear window, in which it stays under 1 just above the plasmon, is looked for only where the plasmon lies under 5 eV.", "At 633 nm, depending on the polarisation, it reflects 52% along a, 57% along b and 56% along c, a contrast of 5 points.", "The absorption of a small sphere of it in water has no strong, clear peak between 0.5 and 5 eV, but rises to 44 μm² per μm³ by 5 eV. The sphere's plasmon needs ε₁ near −3.5 and a small ε₂.", "From 3.30 eV to 3.62 eV, ε₁ is negative for one polarisation and positive for another. But to count as hyperbolic it has to be larger in size than ε₂ in both, and no such range is 0.05 eV wide. Within that stretch it comes nearest at 3.50 eV, where ε is 1.8 + 23i along a, 0.28 + 20i along b and −1.8 + 22i along c."]}, "run_times": {"this_property": ["r²SCAN single point with independent-particle optics (18 atoms, 245 k-points, 142 empty bands): 24 min on 16 vCPUs (AMD EPYC)."]}}